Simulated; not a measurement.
{"formula": "Ca3ZnCoO6", "space_group": "C2/c", "property": "relaxed structure and formation energy", "method": {"name": "r²SCAN+U (U = 2.3 eV on Co)", "program": "dft", "known_error": "On oxides and halides with a U in our tests, it missed measured formation enthalpies by 0.03 eV per atom and volumes by 1% on average. Its competing phases and elements may have used any of our builds. Put on one zero, their energies agreed within 0.13 meV per atom in nine of ten, but about one magnetic run in fifty ended in another state."}, "notes": ["A learned potential took the relaxation's first steps, and DFT finished it. No distortion of lower symmetry was looked for, except any that an order of spins or orbitals brings, so the crystal may be unstable against one.", "The hull is built from a list of measured and predicted phases of these elements, in the same method. Most of those were relaxed by a learned potential and then loosely by DFT, which in a few left the potential's cell as it was.", "The energies of the metals with a U, and of O₂, F₂ and Cl₂, each have a shift that is fitted to measured formation enthalpies.", "A label such as Ca1 counts that element's sites, in the structure's order.", "The crystal's structure is within 0.1 Å of space group R-3c.", "The formation energy is relative to fcc Ca, hcp Zn, Co's fitted energy and O₂'s fitted energy.", "Our list of phases has no other structure of this formula, so none was compared.", "In our tests on oxides, the gap in r²SCAN with a U missed measured ones by 0.5 eV on average, and was about as often too wide as too narrow.", "r²SCAN+U can choose the wrong magnetic order, or give one to a crystal that really has none.", "With a U, an order of the d orbitals can distort a crystal far more than it really does."], "caution": "Some of these results are doubtful; see the notes after them.", "values": {"formation_energy_eV_per_atom": -2.415, "energy_above_hull_meV_per_atom": 3, "band_gap_eV": 1.56, "gap_is_direct": false, "least_direct_gap_eV": 1.64, "density_g_per_cm3": 4.53, "volume_Å3_per_atom": 11.34, "magnetic_order": "antiferromagnetic", "kind_of_order_is_decided_in_this_method": true, "net_moment_μB_per_formula_unit": 0.0, "dimensions_of_bonding": 3, "is_polar": false, "nearest_neighbours_Å": {"Co–O": 1.87, "Zn–O": 2.1, "Ca–O": 2.36}, "neighbours": {"Ca1 and Ca2": "8 O at 2.36 to 2.58 Å", "Zn": "6 O (2 at 2.10 and 4 at 2.15 Å) [distorted ZnO₆ trigonal prism]", "Co": "6 O (2 at 1.87, 2 at 1.88 and 2 at 1.91 Å) [CoO₆ octahedron]", "O1, O2 and O3": "1 Co at 1.87 to 1.91 Å, 1 Zn at 2.10 to 2.15 Å and 4 Ca at 2.36 to 2.58 Å"}, "shortest_distances_of_other_pairs_Å": {"Zn–Co": 2.65, "Ca–Co": 3.01, "Ca–Zn": 3.29, "Ca–Ca": 3.36}, "lowest_mixture_of_other_formulas": [{"formula": "CaO", "space_group": "Fm-3m", "share_of_atoms": 0.455, "formation_energy_eV_per_atom": -3.293, "structure_is_from": "the Materials Project"}, {"formula": "ZnCo2O4", "space_group": "Fd-3m", "share_of_atoms": 0.318, "formation_energy_eV_per_atom": -1.439, "structure_is_from": "the Materials Project"}, {"formula": "CaO2", "space_group": "C2/c", "share_of_atoms": 0.136, "formation_energy_eV_per_atom": -2.259, "structure_is_from": "OQMD"}, {"formula": "ZnO", "space_group": "P6_3mc", "share_of_atoms": 0.091, "formation_energy_eV_per_atom": -1.71, "structure_is_from": "the Materials Project"}], "energy_above_that_mixture_meV_per_atom": 3}, "structure": {"cell": {"a": 8.734, "b": 9.015, "c": 6.344, "beta": 92.37}, "sites": [["Ca", "4e", 0, 0.1152, 0.25], ["Ca", "8f", 0.1832, 0.4322, 0.3848], ["Zn", "4e", 0, 0.7474, 0.25], ["Co", "4c", 0.25, 0.25, 0], ["O", "8f", 0.0677, 0.3517, 0.0486], ["O", "8f", 0.1301, 0.0852, 0.9197], ["O", "8f", 0.2294, 0.3152, 0.7141]], "relaxed_in": "r²SCAN+U (U = 2.3 eV on Co)", "before_relaxation": {"source": "a guess, made by putting other elements into another crystal's structure, and relaxing or resizing it with learned potentials", "space_group": "R-3c", "cell": {"a": 9.048, "c": 10.562}, "sites": [["Ca", "18e", 0.3672, 0, 0.25], ["Zn", "6a", 0, 0, 0.25], ["Co", "6b", 0, 0, 0], ["O", "36f", 0.0245, 0.1777, 0.3926]]}}, "notes_on_the_results": {"notes": ["The lowest orders that were compared lie within 1 meV per magnetic atom of each other, so in this method the crystal would order only below about 10 K, if at all, unless other pairs of spins couple more strongly.", "The crystal's relaxation began in space group R-3c with 22 atoms in the primitive cell, and didn't keep that symmetry.", "Through its 8 O, each Ca shares faces with 4 Ca and 2 Co, edges with 4 Ca and 3 Zn, and corners with 4 Ca, 2 Zn and 2 Co. Through its 6 O, Zn shares faces with 2 Co, edges with 9 Ca, and corners with 6 Ca. Through its 6 O, Co shares faces with 6 Ca and 2 Zn, and corners with 6 Ca.", "Occupations of the d shells' natural orbitals, out of 1 for each spin, with U = 2.3 eV on Co: Co, majority 1.00 × 3, 0.54, 0.53 and minority 1.00, 0.99, 0.46, 0.38, 0.21.", "The electrons with a U may settle in several states, and this is the lowest that a search found in this cell. The orbitals with a U have less symmetry than the starting structure, and the atoms were free to follow.", "The band gap is indirect, from a point near k = (0.53, 0.18, 0.35) to Γ. The least direct gap lies at the zone-boundary point k = (0.5, 0.5, −0.5). Here k is in the reciprocal axes of the conventional cell."]}, "run_times": {"relaxation_and_ground_state": ["The learned potential PET-OMat, first guess at the structure, which DFT may not use (22 atoms): 9 s on 4 vCPUs (Intel Xeon).", "r²SCAN+U single point, 20 runs (22 atoms): from 11 s (36 k-points, light settings) to 45 s (54 k-points, spin-polarised) on 4 vCPUs (AMD EPYC), summing to 10 min.", "r²SCAN+U single point, 13 runs (spin-polarised, light settings): from 12 s (22 atoms, 36 k-points) to 40 s (44 atoms, 48 k-points) on 16 vCPUs (AMD EPYC), summing to 6.0 min.", "r²SCAN+U search for the lowest filling of the orbitals, 4 runs (22 atoms, spin-polarised, light settings): from 34 s (12 k-points) to 14 min (3×3×3 k-mesh) on 4 vCPUs (AMD EPYC), summing to 26 min.", "r²SCAN+U relaxation, 5 runs (22 atoms, spin-polarised): from 16 s (36 k-points, 3 steps) to 49 s (150 k-points, 2 steps) on 16 vCPUs (AMD EPYC), summing to 2.6 min.", "r²SCAN+U single point with band energies, 2 runs (22 atoms, 150 k-points, spin-polarised): 41 s (bands at 71 k-points) and 58 s (bands at 171 k-points) on 16 vCPUs (AMD EPYC).", "Together these used 5.1 vCPU-hours."]}}